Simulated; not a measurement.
{"formula": "RbSc(SeO3)2", "space_group": "P6_3mc", "property": "relaxed structure and ground state", "method": {"name": "PBE0", "program": "dft", "in_general": "The crystal is relaxed with density functional theory in a plane-wave PAW code, using PBE0, a hybrid functional with a quarter of exact exchange, with spin. DFT starts from a learned potential's guess (PET-MAD or PET-OMat) where that lies near the starting structure, and from the starting structure too where the guess goes far. A few collinear magnetic orders are tried wherever a moment survives, and the relaxation keeps the starting symmetry unless such an order lowers it. All this is at 0 K, for perfectly ordered crystals, without zero-point energy, spin–orbit coupling, a Hubbard U or long-range dispersion forces. Here r²SCAN relaxes each crystal first and searches its magnetic orders. PBE0 then relaxes it again on a coarser k-mesh, and its energy is corrected to the usual mesh by the change that r²SCAN shows between the two. In HSE06, where we tested it, that leaves an error of about 2 meV per atom in an insulator, and up to 20 in a metal. Where both functionals give a crystal no moments and a gap of over 0.15 eV, and r²SCAN shows that the coarser mesh displaces its structure, that is corrected in the same way."}, "structure": {"cell": {"a": 5.61, "c": 12.668}, "sites": [["Rb", "2b", "1/3", "2/3", 0], ["Sc", "2b", "1/3", "2/3", 0.3067], ["Se", "2a", 0, 0, 0.3409], ["Se", "2b", "1/3", "2/3", 0.6557], ["O", "6c", 0.1554, 0.8446, 0.4022], ["O", "6c", 0.4901, 0.5099, 0.7118]], "relaxed_in": "PBE0", "starting_structure": "a measured one from the Crystallography Open Database", "before_relaxation": {"space_group": "P6_3mc", "cell": {"a": 5.593, "c": 12.233}, "sites": [["Rb", "2b", "1/3", "2/3", 0], ["Sc", "2b", "1/3", "2/3", 0.31], ["Se", "2a", 0, 0, 0.346], ["Se", "2b", "1/3", "2/3", 0.6551], ["O", "6c", 0.1559, 0.8441, 0.4097], ["O", "6c", 0.4894, 0.5106, 0.7129]]}}, "values": {"volume_Å3_per_atom": 17.26, "density_g_per_cm3": 3.7, "formation_energy_eV_per_atom": -1.806, "band_gap_eV": 6.78, "least_direct_gap_eV": 6.8, "magnetic_order": "none"}, "measured": ["Measured at 298 K: a = 5.593 Å and c = 12.233 Å (Song and Ok, Inorganic Chemistry, 2015; COD 4342920). The relaxed volume is 4.2% larger. In the measured cell, the relaxed fractional coordinates put every atom within 0.06 Å of its measured place."], "notes_on_the_results": {"notes": ["Relaxed RbSc(SeO₃)₂: space group P6_3mc, 20 atoms in the primitive cell, 17.26 Å³ per atom, 3.70 g/cm³", "Neighbours: Rb has 9 O (6 at 3.07 and 3 at 3.18 Å). Sc has 6 O (3 at 2.09 and 3 at 2.11 Å) [ScO₆ octahedron]. Se1 has 3 O at 1.70 Å [SeO₃ trigonal pyramid]. Se2 has 3 O at 1.68 Å [SeO₃ trigonal pyramid]. O1 has 1 Se at 1.70 Å, 1 Sc at 2.11 Å (Se–O–Sc 118°) and 2 Rb at 3.07 Å. O2 has 1 Se at 1.68 Å, 1 Sc at 2.09 Å (Se–O–Sc 170°) and 1 Rb at 3.18 Å. The shortest Rb–Sc distance is 3.88 Å.", "Formation energy: −1.806 eV per atom, from bcc Rb (space group Im-3m), hcp Sc (space group P6_3/mmc, ferromagnetic in the lowest state that our search found in PBE0, unlike the real metal), trigonal Se (space group P3_121) and O₂ molecules.", "Magnetism: no moments.", "r²SCAN had relaxed the crystal to 16.78 Å³ per atom.", "Band gap (PBE0): 6.78 eV, indirect, from a point near k = (0.13, 0.04, 0) to M. The least direct gap is 6.80 eV, at Γ. On this structure r²SCAN's gap is 4.78 eV, from a point near k = (0.13, 0.04, 0) to Γ, and its least direct gap is 4.80 eV. Here k is in the reciprocal axes of the conventional cell."]}, "run_times": {"this_calculation": ["r²SCAN single point, 4 runs (20 atoms): from 10 s (18 k-points) to 20 s (147 k-points) on 4 vCPUs, summing to 56 s.", "r²SCAN relaxation (20 atoms, 32 k-points, 5 steps): 11 s on 4 vCPUs (AMD EPYC).", "PBE0 relaxation (20 atoms, 18 k-points, 6 steps): 42 s on 16 vCPUs (AMD EPYC).", "r²SCAN single point with band energies (20 atoms, 32 k-points, bands at 37 k-points): 11 s on 16 vCPUs (AMD EPYC).", "r²SCAN single point with band energies (20 atoms, 32 k-points, bands at 13 k-points): 15 s on 4 vCPUs (Intel Xeon).", "PBE0 single point with band energies (20 atoms, 32 k-points, bands at 1 k-point): 1.9 min on 16 vCPUs (AMD EPYC).", "Together these used 50 vCPU-minutes."]}}